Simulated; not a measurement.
{"formula": "Gd3UO4Cl4", "space_group": "Pmm2", "property": "refractive index and optical absorption", "method": {"name": "r²SCAN+U by independent particles, moved to HSE06's gap, without excitons, local fields, phonons or spin–orbit coupling", "program": "dft", "known_error": "We have no test on magnets, and in our tests on 54 other crystals with direct gaps over 1.2 eV, it missed the refractive index measured below the gap by 3% on average."}, "notes": ["Spin–orbit coupling, which is left out, splits a partly filled f shell, and may change the gap and this spectrum markedly.", "The onsets share the error of HSE06's gap. We have no test on such magnets, and in our tests on four magnetic dioxides of actinides HSE06 missed the measured gap by 0.3 eV on average.", "The remaining notes are on the crystal's structure and ground state.", "The ground state's moments on uranium are the spins alone, without the orbital moments that spin–orbit coupling brings. The real moments on uranium, and their order, may be quite different, or they may vanish.", "In our tests on UO₂, CeO₂ and CeF₃, the gap in r²SCAN+U was about 1 to 3 eV too narrow (against the measured gaps in Chen and Kaltsoyannis, J. Phys. Chem. C 126, 11426, 2022; Lukens et al., Chemical Science, 2023; and Itoh et al., Journal of Luminescence, 2009).", "With spin–orbit coupling a gap in r²SCAN+U is usually too narrow, so it needn't be nearer the real one than the gap without.", "r²SCAN+U can choose the wrong magnetic order, or give one to a crystal that really has none."], "caution": "The crystal's structure or ground state is in some doubt; see the notes after the results.", "structure": {"cell": {"a": 3.97, "b": 7.907, "c": 6.834}, "sites": [["Gd", "1a", 0, 0, 0], ["Gd", "2h", 0.5, 0.2493, 0.3347], ["U", "1b", 0, 0.5, -0.0197], ["O", "1c", 0.5, 0, 0.1658], ["O", "1d", 0.5, 0.5, 0.1697], ["O", "2g", 0, 0.2469, 0.1684], ["Cl", "1a", 0, 0, 0.5348], ["Cl", "1b", 0, 0.5, 0.53], ["Cl", "2h", 0.5, 0.2461, 0.795]], "relaxed_in": "r²SCAN+U (U = 1 eV on uranium)", "starting_structure": "a calculated one, made by putting other elements into a structure from the Materials Project or the Crystallography Open Database and relaxing it with the learned potential PET-OMat"}, "values": {"refractive_index_at_long_wavelengths": 2.01, "electronic_permittivity": 4.04, "refractive_index_at_589_nm": 2.06, "refractive_index_at_589_nm_by_polarisation": {"along a": 2.08, "along b": 2.08, "along c": 2.03}, "birefringence_at_long_wavelengths": 0.045, "birefringence_at_589_nm": 0.053, "abbe_number": null, "onset_of_direct_absorption_at_1_per_μm_eV": 2.7, "onset_above_band_gap_eV": 0.65, "onset_of_direct_absorption_at_10_per_μm_eV": 6.46, "direct_absorption_at_589_nm_per_μm": 0, "efficiency_of_an_ideal_solar_cell_0.5_μm_thick_by_direct_absorption_percent": 6.4}, "ground_state": {"method": "r²SCAN+U", "program": "dft", "energy_above_hull_meV_per_atom": 7, "magnetic_order": "antiferromagnetic", "kind_of_order_is_decided_in_this_method": false}, "notes_on_the_results": {"notes": ["Every transition is moved up by 1.62 eV, which makes the least direct gap 2.46 eV, as in HSE06. The band gap in HSE06 is 2.05 eV, and without phonons nothing is absorbed between the two.", "The transition across r²SCAN+U's least direct gap is forbidden or nearly so: its Kane energy 2|p|²/m is under 0.01 eV. No transition at that point up to 3.0 eV higher has a mean Kane energy of 1 eV.", "Some polarisation reaches 1 per μm at 2.67 eV, and at 2.76 eV all of them do, a spread of 0.09 eV. By axis, it is first reached at 2.70 eV along a, 2.67 eV along b and 2.76 eV along c.", "Up to 9 eV, the mean ε₂, smoothed by 0.1 eV, has peaks of 0.89 at 3.0 eV, 0.44 at 4.7 eV and 1.5 at 6.9 eV.", "The mean index rises by 0.0752 from 656 to 486 nm, for an Abbe number of 14.2, which doesn't count, since the crystal absorbs at or near those wavelengths.", "Sunlight (AM1.5G) offers 13.5 mA/cm² above the band gap of 2.05 eV, of which a film 500 nm thick on a mirror, with no reflection at its front, absorbs 4.1 by direct transitions. With only the radiative loss of a perfect absorber with that gap, a film's efficiency would be 6.4%. With so indirect a gap a real film also absorbs with a phonon's help, as silicon does, and could be far more efficient. That is as uncertain as the absorption near the edge.", "The shift exceeds the gap that it corrects, so the strength of the absorption near the edge is uncertain. Where that absorption is strong, the index is uncertain too, even at long wavelengths. In a magnet one shift for all transitions is crude, and those within an ion's own shell, which colour many such crystals, are missing. With uranium, spin–orbit coupling could lower the edge by anything from almost nothing to about 1.2 eV, and no value from this spectrum is corrected for that. If p, d or f levels of uranium form a band edge, spin–orbit coupling mixes them, which can brighten a weak or forbidden transition, though not one that parity forbids, and can shrink the spread between polarisations. r²SCAN+U misplaces the f levels of Gd and uranium, so the transitions from or to them are unreliable.", "The remaining notes are on the crystal's structure and ground state.", "The magnetic order is undecided, since the lowest states are too close to rank with confidence."]}, "run_times": {"this_property": ["HSE06 single point with band energies (24 atoms, 24 k-points, bands at 4 k-points, spin-polarised): 41 min on 16 vCPUs (Intel Xeon).", "HSE06 single point with band energies (24 atoms, 24 k-points, bands at 4 k-points, spin-polarised): 8.6 min on 32 vCPUs (Intel Xeon).", "PBEsol+U single point, 2 runs (24 atoms, 6 k-points, spin-polarised): 29 to 78 s each on 4 vCPUs (Intel Xeon).", "PBEsol+U search for the lowest filling of the orbitals (24 atoms, 6 k-points, spin-polarised, light settings): 2.7 min on 4 vCPUs (Intel Xeon).", "r²SCAN+U single point with independent-particle optics, 2 runs (24 atoms, 84 k-points, spin-polarised): 2.4 min (1 k-point for the optics, 129 empty bands) and 42 min (181 empty bands, k·p interpolation between the k-points) on 16 vCPUs (Intel Xeon).", "Together these used 28 vCPU-hours."]}}